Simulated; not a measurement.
{"material": "amorphous SiO₂/largely crystalline HfO₂ with an oxide layer of 75% Ce and 25% Sc", "family": "dipole layers between amorphous silica and largely crystalline hafnia", "design": {"dopant": "Ce", "codopant": "Sc", "share": 25}, "added_cations_1e14_per_cm2": {"Ce": 5.44, "Sc": 1.81}, "method": "Learned potentials made this structure. NEP89 quenched the two films, and PET-MAD relaxed them, and then, with every mass set to 25 u, melted the middle of the stack at 5000 K, held it at 3200 K for 4.5 ps, cooled it to 1400 K in 9 ps and then to 100 K, and relaxed it. r²SCAN at 500 eV (PAW, Γ point, dipole correction) then relaxed it for up to 12 steps, towards 0.12 eV/Å. Atoms tagged 0 stayed where the potentials put them, and those tagged 2 moved as one body. The undoped stacks' and crystalline oxides' values were calculated beforehand in the DFT code, with the same PAW files. A threshold shift is the vacuum step of a blank, which is the same stack with a layer of HfO₂, less this stack's.", "check_against_measurements": "This method missed its check: for six elements, differences between mean shifts were 0.32 V off, where 0.25 was allowed and predicting no change gives 0.44. That supports a large change's direction, and not its size. The other quantities are unchecked. No measured shift was compared for Ce. Measured with Sc alone, in other stacks: −0.05 V for a whole film of its oxide, with fixed charge taken out (Adachi et al., ECS Transactions 11(4), 157, 2007).", "limits": "There is no silicon channel, gate metal or fixed charge, and the layer was put at the interface by hand. The potentials have no explicit long-range electrostatics. PET-MAD's energies favour large dipoles more than r²SCAN's do, so it probably exaggerates differences between layers. The slab's free faces can set its gap. The melt's height is fixed by an assumed volume for each oxide, which the added thickness mostly repeats.", "note": "This is one small glass. Its step scatters from glass to glass by 0.6 to 1.2 V, depending on the layer, so only the mean of many is a prediction. A state's shares are as the DFT code divides it among the atoms, and another division would give other shares.", "zero_of_the_shifts": "The blank only adds HfO₂ to HfO₂, which should shift nothing, yet its vacuum step lies 0.26 ± 0.05 V from that of the stack with no layer, for an unknown cause. So the zero of these shifts is unsure by about that much, and those from the blank were mostly more negative than the measured ones.", "threshold_shift_of_all_cells_V": {"mean": -0.376, "standard_error": 0.057, "cells": 125, "mean_from_the_stack_with_no_layer": -0.111}, "r2SCAN": {"vacuum_step_hafnia_less_silica_eV": -1.16, "slab_gap_eV": 1.833, "highest_filled_state_shares": {"O": 0.95, "Si": 0.0, "Hf": 0.04, "Sc": 0.0, "Ce": 0.01}, "lowest_empty_state_shares": {"O": 0.04, "Si": 0.0, "Hf": 0.0, "Sc": 0.0, "Ce": 0.96}, "threshold_shift_V": 0.185, "largest_force_left_eV_per_angstrom": 0.631, "dopants": {"Ce": {"effective_coordination_number": 4.89, "oxygen_bond_angstrom": 2.227, "share_of_its_oxygens_on_Si": 0.39, "share_of_its_oxygens_on_Hf": 0.43}, "Sc": {"effective_coordination_number": 4.66, "oxygen_bond_angstrom": 2.075, "share_of_its_oxygens_on_Si": 0.22, "share_of_its_oxygens_on_Hf": 0.33}}, "Si_O_Si_bridges": 42, "oxygens_on_one_Si": 12, "O_O_bonds": 0}, "structure_from_the_learned_potentials": {"cell_angstrom": [10.5, 10.5, 29.0], "elements": "O O O O O O Si O Si Si Si O O O O O Si Si Si O O O O O O Si Si Si O O O Si O O O O Si O O O O Si O O O O Si Si O O Si Si O O Si O O O O O Si Si Si Si O O O Si O O O Si O O Hf O O Hf O Hf O O O Hf O Hf O O O O Hf O Hf Hf Hf Hf O O O O O O Hf O O O Hf O Hf O O O O Hf O O Hf Hf O O O Hf O O Hf O Hf O O O Hf Hf O O O Hf Hf O O O O Hf O O Sc O O O Ce O O O Ce Ce O O O Ce Ce Ce Sc O O O O O O", "tags": "10111001101101000101001001100010000101111001000010001111001111100101010121112212222122111221211121121122211112112222121221122112211122122111222111111111111111111111111", "positions_angstrom": [[8.03, 2.725, 9.61], [5.072, 6.774, 6.358], [5.32, 6.645, 9.92], [8.395, 4.095, 11.785], [10.054, 10.138, 14.47], [7.881, 7.636, 6.02], [1.552, 8.604, 6.363], [7.766, 7.558, 10.688], [4.039, 5.712, 9.735], [4.148, 9.952, 6.195], [8.166, 0.163, 11.565], [1.028, 6.346, 12.445], [2.979, 3.093, 6.265], [4.009, 2.191, 12.225], [3.766, 5.393, 8.087], [9.77, 1.144, 8.452], [4.413, 2.364, 6.496], [7.714, 7.864, 12.313], [8.202, 1.289, 8.856], [4.228, 4.31, 10.546], [1.189, 4.68, 7.847], [5.832, 3.13, 6.188], [1.802, 0.668, 11.947], [2.469, 7.542, 7.227], [9.342, 5.638, 5.299], [7.989, 5.909, 16.713], [3.469, 0.716, 11.785], [9.357, 4.074, 5.746], [6.7, 7.83, 8.212], [0.802, 9.751, 7.226], [0.724, 6.826, 9.758], [0.252, 5.694, 8.708], [4.373, 0.968, 5.648], [9.897, 6.681, 7.707], [2.63, 5.498, 5.764], [7.434, 5.326, 9.461], [3.447, 0.871, 8.649], [7.752, 1.557, 12.252], [0.775, 9.849, 9.753], [4.226, 4.441, 13.363], [7.405, 7.043, 15.726], [7.42, 2.819, 6.468], [1.883, 1.278, 8.466], [6.745, 4.795, 16.849], [0.444, 3.66, 5.658], [4.423, 2.023, 8.085], [1.805, 4.212, 6.39], [0.62, 0.262, 8.466], [1.36, 8.6, 11.787], [3.784, 10.035, 7.788], [9.432, 7.019, 6.167], [6.34, 7.835, 6.634], [1.778, 3.34, 14.898], [9.909, 4.663, 9.659], [6.863, 6.857, 9.546], [2.044, 3.849, 11.926], [8.34, 2.939, 5.06], [7.462, 1.465, 7.401], [2.995, 6.598, 10.623], [3.766, 0.543, 10.196], [3.655, 3.768, 11.979], [8.422, 4.209, 10.115], [1.543, 7.088, 11.118], [3.541, 6.37, 6.813], [8.438, 3.956, 7.144], [7.776, 0.182, 9.951], [2.795, 9.296, 5.49], [8.284, 2.906, 12.972], [5.598, 9.187, 6.07], [9.774, 10.452, 11.713], [0.24, 7.899, 5.624], [0.782, 10.061, 11.338], [7.752, 3.05, 21.922], [3.709, 1.215, 20.25], [2.188, 6.463, 19.689], [8.725, 2.926, 18.192], [7.752, 10.051, 21.922], [3.914, 1.297, 22.419], [1.157, 8.29, 19.908], [1.248, 6.546, 23.514], [7.796, 1.299, 23.879], [10.28, 6.548, 22.12], [10.279, 3.047, 22.122], [7.705, 3.139, 19.872], [2.543, 4.796, 23.89], [1.248, 3.046, 23.515], [3.623, 8.322, 20.305], [3.388, 1.197, 15.312], [8.962, 1.249, 20.236], [7.795, 4.798, 23.877], [6.503, 3.045, 23.509], [4.115, 10.136, 12.748], [9.166, 4.797, 22.407], [2.568, 3.023, 19.835], [4.881, 4.975, 18.122], [7.51, 10.026, 19.8], [0.102, 1.296, 23.935], [0.883, 6.646, 18.019], [8.994, 1.26, 16.271], [5.356, 1.295, 23.94], [1.184, 1.472, 19.716], [2.004, 9.467, 14.894], [1.249, 10.045, 23.515], [0.102, 4.797, 23.936], [2.502, 6.55, 21.933], [8.788, 4.853, 20.348], [7.78, 2.918, 16.272], [8.612, 6.584, 18.09], [5.002, 1.175, 18.382], [10.278, 10.046, 22.123], [0.799, 10.05, 18.109], [3.644, 10.032, 18.259], [5.026, 10.046, 22.127], [6.502, 6.545, 23.508], [2.543, 1.299, 23.891], [5.355, 8.295, 23.94], [4.895, 8.324, 18.773], [9.166, 1.296, 22.407], [6.036, 6.725, 18.316], [2.501, 3.051, 21.932], [7.753, 6.55, 21.922], [7.493, 6.495, 19.818], [9.088, 7.663, 13.153], [2.543, 8.298, 23.889], [3.915, 8.296, 22.417], [8.905, 8.215, 20.155], [10.185, 8.273, 18.403], [5.356, 4.796, 23.94], [7.795, 8.298, 23.876], [6.12, 2.085, 16.947], [2.208, 10.101, 19.711], [10.055, 1.251, 18.366], [0.101, 8.295, 23.937], [5.027, 3.046, 22.127], [0.773, 2.383, 17.134], [6.503, 10.045, 23.509], [9.166, 8.296, 22.406], [7.372, 3.272, 14.267], [6.437, 1.41, 19.763], [6.364, 8.319, 20.204], [5.027, 6.545, 22.125], [3.914, 4.796, 22.418], [2.501, 10.052, 21.933], [3.635, 4.855, 20.271], [3.756, 3.16, 15.01], [9.809, 2.718, 13.538], [6.156, 9.877, 18.195], [6.207, 9.962, 15.236], [8.023, 9.646, 15.858], [4.377, 7.739, 14.996], [7.405, 9.482, 12.335], [9.814, 8.302, 16.34], [5.5, 6.204, 14.632], [0.636, 4.453, 13.353], [6.346, 4.57, 19.571], [4.199, 4.699, 16.204], [1.377, 4.503, 19.15], [0.4, 8.072, 14.373], [0.795, 4.684, 16.93], [1.033, 0.981, 15.228], [4.123, 9.822, 14.667], [3.966, 3.016, 18.357], [6.504, 6.999, 12.942], [0.836, 5.897, 15.109], [8.784, 9.988, 18.233], [3.59, 6.622, 18.279], [9.094, 4.779, 16.202]]}, "structure_after_r2SCAN": {"cell_angstrom": [10.5, 10.5, 29.0], "elements": "O O O O O O Si O Si Si Si O O O O O Si Si Si O O O O O O Si Si Si O O O Si O O O O Si O O O O Si O O O O Si Si O O Si Si O O Si O O O O O Si Si Si Si O O O Si O O O Si O O Hf O O Hf O Hf O O O Hf O Hf O O O O Hf O Hf Hf Hf Hf O O O O O O Hf O O O Hf O Hf O O O O Hf O O Hf Hf O O O Hf O O Hf O Hf O O O Hf Hf O O O Hf Hf O O O O Hf O O Sc O O O Ce O O O Ce Ce O O O Ce Ce Ce Sc O O O O O O", "tags": "10111001101101000101001001100010000101111001000010001111001111100101010121112212222122111221211121121122211112112222121221122112211122122111222111111111111111111111111", "positions_angstrom": [[8.006, 2.72, 9.571], [5.072, 6.774, 6.358], [5.265, 6.634, 9.884], [8.326, 4.096, 11.667], [9.742, 10.036, 14.318], [7.881, 7.636, 6.02], [1.552, 8.604, 6.363], [7.662, 7.489, 10.682], [4.023, 5.653, 9.728], [4.148, 9.952, 6.195], [8.084, 0.044, 11.467], [0.919, 6.268, 12.412], [2.979, 3.093, 6.265], [3.871, 2.129, 12.262], [3.766, 5.393, 8.087], [9.77, 1.144, 8.452], [4.413, 2.364, 6.496], [7.396, 7.78, 12.269], [8.202, 1.289, 8.856], [4.267, 4.215, 10.458], [1.189, 4.68, 7.847], [5.832, 3.13, 6.188], [1.654, 0.644, 11.876], [2.469, 7.542, 7.227], [9.342, 5.638, 5.299], [7.361, 5.921, 16.201], [3.328, 0.663, 11.766], [9.357, 4.074, 5.746], [6.7, 7.83, 8.212], [0.802, 9.751, 7.226], [0.754, 6.818, 9.732], [0.252, 5.694, 8.708], [4.373, 0.968, 5.648], [9.897, 6.681, 7.707], [2.63, 5.498, 5.764], [7.376, 5.305, 9.348], [3.447, 0.871, 8.649], [7.7, 1.479, 12.064], [0.758, 9.793, 9.712], [3.969, 4.445, 13.187], [6.806, 7.15, 15.335], [7.42, 2.819, 6.468], [1.883, 1.278, 8.466], [6.131, 4.822, 16.236], [0.444, 3.66, 5.658], [4.423, 2.023, 8.085], [1.805, 4.212, 6.39], [0.62, 0.262, 8.466], [1.316, 8.527, 11.76], [3.784, 10.035, 7.788], [9.432, 7.019, 6.167], [6.34, 7.835, 6.634], [1.683, 2.808, 14.35], [9.877, 4.677, 9.635], [6.799, 6.823, 9.499], [1.941, 3.769, 11.547], [8.34, 2.939, 5.06], [7.462, 1.465, 7.401], [2.986, 6.478, 10.701], [3.728, 0.536, 10.2], [3.531, 3.683, 11.821], [8.378, 4.22, 10.018], [1.522, 7.009, 11.123], [3.541, 6.37, 6.813], [8.438, 3.956, 7.144], [7.743, 0.11, 9.857], [2.795, 9.296, 5.49], [8.101, 2.872, 12.768], [5.598, 9.187, 6.07], [9.672, 10.251, 11.652], [0.24, 7.899, 5.624], [0.707, 9.963, 11.291], [6.967, 2.941, 21.342], [2.939, 1.111, 19.633], [1.453, 6.419, 19.223], [8.186, 3.033, 17.683], [6.966, 9.942, 21.342], [3.128, 1.188, 21.839], [0.363, 8.237, 19.45], [0.463, 6.437, 22.934], [7.011, 1.19, 23.299], [9.495, 6.439, 21.54], [9.494, 2.938, 21.542], [6.96, 3.039, 19.301], [1.758, 4.687, 23.31], [0.463, 2.937, 22.935], [2.859, 8.171, 19.689], [3.174, 0.993, 15.589], [8.143, 1.144, 19.638], [7.01, 4.689, 23.297], [5.718, 2.936, 22.929], [3.862, 10.037, 12.728], [8.38, 4.688, 21.826], [1.762, 2.865, 19.28], [4.063, 4.874, 17.716], [6.622, 9.984, 19.17], [-0.683, 1.187, 23.355], [0.113, 6.545, 17.646], [8.248, 1.196, 15.915], [4.571, 1.186, 23.36], [0.378, 1.348, 19.225], [1.682, 9.386, 14.668], [0.464, 9.936, 22.935], [-0.684, 4.688, 23.356], [1.717, 6.441, 21.353], [8.014, 4.767, 19.79], [7.159, 2.927, 15.806], [7.925, 6.48, 17.63], [4.087, 1.073, 17.603], [9.493, 9.937, 21.543], [0.004, 9.966, 17.574], [2.757, 9.892, 17.684], [4.241, 9.937, 21.547], [5.717, 6.436, 22.928], [1.758, 1.19, 23.311], [4.57, 8.186, 23.36], [4.083, 8.202, 18.048], [8.381, 1.188, 21.827], [5.253, 6.577, 17.787], [1.716, 2.942, 21.352], [6.968, 6.441, 21.342], [6.699, 6.411, 19.275], [8.732, 7.532, 13.151], [1.758, 8.19, 23.308], [3.13, 8.187, 21.837], [8.104, 8.102, 19.648], [9.409, 8.181, 17.997], [4.57, 4.687, 23.36], [7.01, 8.189, 23.296], [5.35, 2.348, 16.308], [1.432, 9.999, 19.181], [9.248, 1.123, 17.84], [-0.684, 8.186, 23.357], [4.241, 2.937, 21.547], [0.172, 2.261, 16.719], [5.718, 9.936, 22.929], [8.381, 8.187, 21.826], [6.968, 3.207, 13.844], [5.67, 1.401, 18.962], [5.558, 8.272, 19.526], [4.242, 6.436, 21.545], [3.128, 4.687, 21.838], [1.716, 9.943, 21.352], [2.906, 4.726, 19.679], [3.652, 2.949, 14.851], [9.544, 2.69, 13.491], [5.264, 9.843, 17.557], [5.827, 10.157, 14.81], [7.63, 9.56, 15.21], [4.019, 7.859, 15.411], [7.242, 9.44, 12.29], [9.3, 8.044, 15.913], [4.885, 6.238, 14.492], [0.584, 4.209, 13.124], [5.6, 4.453, 19.023], [3.622, 4.711, 15.747], [0.537, 4.42, 18.834], [0.125, 7.849, 14.246], [-0.16, 4.577, 16.75], [0.746, 0.843, 15.041], [3.806, 9.732, 14.672], [3.064, 2.935, 17.714], [6.056, 7.065, 12.798], [0.56, 5.556, 14.908], [7.981, 9.814, 17.683], [2.762, 6.469, 17.73], [8.464, 4.847, 15.61]]}, "run_times": ["melt and quench of 2 cells with the learned potential PET-MAD, 64 runs (167 atoms): 2,553 to 7,236 s each on 4 vCPUs (AMD EPYC, Intel Xeon).", "r²SCAN relaxation, 128 runs (167 atoms): 514 to 8,829 s each on 16 vCPUs (AMD EPYC, Intel Xeon).", "HSE06 single point, 4 runs (167 atoms): 463 to 1,348 s each on 16 vCPUs (AMD EPYC, Intel Xeon)."]}